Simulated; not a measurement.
{"material": "Ag(001) on BaO(001) (rock salt structure)", "family": "metal films on oxides and halides", "design": {"metal": "Ag(001)", "substrate": "BaO(001)"}, "interface": "Ag(001) on BaO(001) (rock salt structure)", "metal_structure": "fcc", "model": "A clean film on a clean face, at 0 K. It is strained to a common cell with at least six of its atoms to a layer, and never to a smaller one or a multiple of that, even where the two lattices match, so it usually meets the face at many different sites. The work of adhesion is the work to part them, or twice the metal's surface energy if that is less. The contact angle follows from it by the Young–Dupré equation.", "method": "r²SCAN+rVV10 with PAW at 450 eV, in the DFT code. The learned potential PET-MAD searched for the face's reconstruction and the film's placing, and DFT relaxed the lowest that it found, with the ceramic's lower half held and the film's outer layers rigid. There is no dipole correction. Each material's crystal and surface energy, and an insulator's band edges, were calculated once beforehand, and aren't among this design's timed runs.", "check_against_measurements": {"summary": "The work of adhesion was compared with published wetting, mostly read at second hand (Harding 1970, Ogino 1973, Li 1992, Gladkikh 2015, and others). Nearly all is of liquid drops, whose works were divided by 0.78, the median ratio of the liquids' measured tensions to the calculated surface energies. On 46 pairs, changes were 0.73 J/m² off, against 0.84 for predicting none, but changes of substrate alone were no better than predicting none, and Fe, Co and Ni on silica came out about 1 J/m² too low. So the least change is supported only for a change of metal. A single contact angle, fitted to all pairs, does better, at 0.60. Pairs that reacted in the laboratory were left out, though some are allowed here, such as Ti on MgO. The angle was not scored, and the height and the barrier are unchecked. Three pairs that were found later, on Y₂O₃ and BaTiO₃, were missed by 0.4 to 0.6 J/m², and leave those figures nearly as they are. Only 16 of the listed crystals were compared, so the rest are unchecked, as are films of Sb, Bi and compounds.", "properties": {"work of adhesion": {"bar": "missed, with an error in a change of 0.73 J/m² where at most 0.45 was allowed, and 73% of signs right where 80% were needed", "least_change_taken_as_resolved": "0.8 J/m²"}}, "failed": {"a work of adhesion's change between two substrates": "an error in a change of 0.68 J/m², against a bar of 0.45 and 0.60 for predicting no change"}}, "work_of_adhesion_J_per_m2": 0.65, "work_to_part_J_per_m2": 0.65, "work_to_part_before_sides_relax_J_per_m2": 0.78, "work_to_part_by_PET_MAD_J_per_m2": 0.38, "given_back_as_sides_relax_J_per_m2": {"film": 0.08, "ceramic": 0.04}, "contact_angle_degrees": 120, "metal_surface_energy_J_per_m2": 1.29, "ceramic_surface_energy_mean_of_both_faces_J_per_m2": 0.56, "first_layer_above_highest_ceramic_atom_angstrom": 2.82, "first_layer_to_nearest_ceramic_atom": {"Ag–Ba": {"least_angstrom": 3.2, "mean_angstrom": 3.41, "film_atoms": 9, "film_atoms_near_the_least": 8, "near_means_within_angstrom": 0.35}, "Ag–O": {"least_angstrom": 2.4, "mean_angstrom": 3.44, "film_atoms": 9, "film_atoms_near_the_least": 1, "near_means_within_angstrom": 0.35}}, "in_the_top_angstrom_of_a_cell_of_the_bare_face": "1 Ba and 1 O", "area_angstrom2": 76.1, "film_principal_strains": [0.0091, 0.0091], "angle_as_laid_between_film_shortest_in_plane_bond_and_face_shortest_repeat_degrees": 26.6, "k_mesh": [3, 3, 1], "electron_barrier_with_HSE06_edges_eV": 1.89, "ceramic_HSE06_gap_on_its_mesh_eV": 3.27, "barrier_range_over_the_middle_atoms_eV": 0.61, "barrier_definition": "The bulk's HSE06 conduction edge, lined up on the electrostatic potential at the slab's middle atoms, less the slab's r²SCAN+rVV10 Fermi level. The range is the span of those atoms' line-ups. That span is between single sites of a thin, relaxed slab, and isn't the mean's error. In 173 test designs the innermost atoms alone moved the mean by at most about 0.25 eV.", "bulk_HSE06_and_r2SCAN_edges_seconds_on_16_CPUs": 16, "structure_relaxed_by_PET_MAD": {"cell_angstrom": [[3.902, 7.803, 0.0], [-7.803, 3.902, 0.0], [0.0, 0.0, 25.734]], "elements": ["Ba", "Ba", "Ba", "Ba", "Ba", "O", "O", "O", "O", "O", "Ba", "Ba", "Ba", "Ba", "Ba", "O", "O", "O", "O", "O", "Ba", "Ba", "Ba", "Ba", "Ba", "O", "O", "O", "O", "O", "Ag", "Ag", "Ag", "Ag", "Ag", "Ag", "Ag", "Ag", "Ag", "Ag", "Ag", "Ag", "Ag", "Ag", "Ag", "Ag", "Ag", "Ag", "Ag", "Ag", "Ag", "Ag", "Ag", "Ag", "Ag", "Ag", "Ag", "Ag", "Ag", "Ag", "Ag", "Ag", "Ag", "Ag", "Ag", "Ag"], "positions_angstrom": [[-1.952, 5.848, 5.5], [-1.952, 9.75, 5.5], [-5.854, 5.848, 5.5], [1.949, 5.848, 5.5], [-1.952, 1.947, 5.5], [-3.928, 7.787, 5.596], [3.875, 7.787, 5.596], [-0.027, 3.886, 5.596], [-0.027, 7.787, 5.596], [-3.928, 3.886, 5.596], [-3.902, 3.902, 8.231], [-3.902, 7.803, 8.231], [0.0, 0.0, 8.231], [0.0, 3.902, 8.231], [0.0, 7.803, 8.231], [-1.951, 5.852, 8.231], [-1.951, 9.754, 8.231], [-5.852, 5.852, 8.231], [1.951, 5.852, 8.231], [-1.951, 1.951, 8.231], [-1.901, 5.871, 11.022], [-1.985, 9.755, 11.023], [-5.898, 5.9, 11.022], [1.983, 5.841, 11.002], [-1.951, 1.877, 11.018], [-3.951, 7.793, 10.878], [-7.757, 3.904, 10.816], [0.041, 3.966, 10.873], [-0.014, 7.868, 10.855], [-3.827, 3.859, 11.188], [-2.257, 12.652, 14.197], [0.28, 11.494, 13.594], [-4.813, 13.934, 14.2], [-3.455, 10.048, 14.186], [-0.802, 8.686, 14.084], [-6.053, 11.315, 14.182], [-0.768, 15.252, 14.011], [1.769, 13.937, 14.254], [-3.49, 16.449, 14.029], [-2.805, 14.61, 16.135], [-0.226, 13.258, 16.095], [2.339, 11.956, 16.125], [-4.132, 11.973, 16.192], [-1.448, 10.688, 16.077], [1.049, 9.411, 16.116], [-5.421, 9.331, 16.114], [-2.796, 8.094, 16.153], [-0.182, 6.749, 16.156], [-2.164, 12.625, 18.196], [0.438, 11.324, 18.196], [-4.765, 13.925, 18.196], [-3.464, 10.024, 18.196], [-0.863, 8.723, 18.196], [-6.065, 11.324, 18.196], [-0.863, 15.226, 18.196], [1.738, 13.925, 18.196], [-3.464, 16.526, 18.196], [-2.814, 14.575, 20.234], [-0.213, 13.275, 20.234], [2.388, 11.974, 20.234], [-4.114, 11.974, 20.234], [-1.513, 10.674, 20.234], [1.088, 9.373, 20.234], [-5.415, 9.373, 20.234], [-2.814, 8.073, 20.234], [-0.213, 6.772, 20.234]]}, "structure_relaxed_by_DFT": {"cell_angstrom": [[3.902, 7.803, 0.0], [-7.803, 3.902, 0.0], [0.0, 0.0, 25.734]], "elements": ["Ba", "Ba", "Ba", "Ba", "Ba", "O", "O", "O", "O", "O", "Ba", "Ba", "Ba", "Ba", "Ba", "O", "O", "O", "O", "O", "Ba", "Ba", "Ba", "Ba", "Ba", "O", "O", "O", "O", "O", "Ag", "Ag", "Ag", "Ag", "Ag", "Ag", "Ag", "Ag", "Ag", "Ag", "Ag", "Ag", "Ag", "Ag", "Ag", "Ag", "Ag", "Ag", "Ag", "Ag", "Ag", "Ag", "Ag", "Ag", "Ag", "Ag", "Ag", "Ag", "Ag", "Ag", "Ag", "Ag", "Ag", "Ag", "Ag", "Ag"], "positions_angstrom": [[-1.952, 5.848, 5.5], [-1.952, 9.75, 5.5], [-5.854, 5.848, 5.5], [1.949, 5.848, 5.5], [-1.952, 1.947, 5.5], [-3.928, 7.787, 5.596], [3.875, 7.787, 5.596], [-0.027, 3.886, 5.596], [-0.027, 7.787, 5.596], [-3.928, 3.886, 5.596], [-3.902, 3.902, 8.231], [-3.902, 7.803, 8.231], [0.0, 0.0, 8.231], [0.0, 3.902, 8.231], [0.0, 7.803, 8.231], [-1.951, 5.852, 8.231], [-1.951, 9.754, 8.231], [-5.852, 5.852, 8.231], [1.951, 5.852, 8.231], [-1.951, 1.951, 8.231], [-1.905, 5.863, 10.985], [-1.978, 9.75, 10.987], [-5.892, 5.882, 10.986], [1.978, 5.849, 10.983], [-1.945, 1.883, 10.986], [-3.967, 7.772, 10.902], [-7.772, 3.884, 10.811], [0.031, 3.95, 10.886], [-0.026, 7.852, 10.85], [-3.839, 3.84, 11.166], [-2.261, 12.677, 14.103], [0.258, 11.486, 13.551], [-4.834, 13.943, 14.105], [-3.474, 10.082, 14.062], [-0.831, 8.702, 14.0], [-6.086, 11.324, 14.066], [-0.771, 15.279, 13.878], [1.75, 13.939, 14.16], [-3.5, 16.453, 13.92], [-2.813, 14.626, 16.01], [-0.244, 13.283, 15.981], [2.329, 11.968, 16.01], [-4.153, 11.985, 16.068], [-1.476, 10.701, 15.964], [1.034, 9.42, 15.997], [-5.437, 9.348, 15.976], [-2.82, 8.115, 16.026], [-0.198, 6.756, 16.036], [-2.181, 12.638, 18.045], [0.42, 11.338, 18.045], [-4.782, 13.939, 18.045], [-3.482, 10.037, 18.045], [-0.881, 8.737, 18.045], [-6.083, 11.338, 18.045], [-0.881, 15.24, 18.045], [1.72, 13.939, 18.045], [-3.482, 16.54, 18.045], [-2.832, 14.589, 20.082], [-0.23, 13.289, 20.082], [2.371, 11.988, 20.082], [-4.132, 11.988, 20.082], [-1.531, 10.688, 20.082], [1.07, 9.387, 20.082], [-5.433, 9.387, 20.082], [-2.832, 8.087, 20.082], [-0.23, 6.786, 20.082]]}, "notes_on_the_results": {"warnings": ["The ceramic's top, from which the height is taken, is at its highest O, and 0.21 Å above the bare face's. Of the atoms in its outer 1 Å, 1 of 5 O has risen by 0.30 Å. The rest have kept their heights within 0.1 Å."]}, "run_times": ["search of a film's placings with PET-MAD (66 atoms): 48 s on 16 vCPUs (AMD EPYC).", "r²SCAN+rVV10 relaxation of a slab, 5 runs (30 to 66 atoms): 20 to 301 s each on 16 vCPUs (AMD EPYC).", "r²SCAN+rVV10 levels of a slab (66 atoms): 40 s on 16 vCPUs (AMD EPYC)."]}